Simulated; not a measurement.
{"formula": "Sr2UO4", "space_group": "Pbam", "property": "electric field gradients and quadrupole couplings", "method": {"name": "r²SCAN+U (U = 1 eV on uranium)", "program": "dft", "known_error": "In our tests on 74 crystals, none a known magnet or with a U, 83 quadrupole couplings lay typically 10% from the measured ones, but small ones can be far off, and in four salts with nearly degenerate d orbitals Fe's Mössbauer splittings were mostly 1.6 to 3 times too large."}, "notes": ["The gradients are for atoms at rest. Vzz is the tensor's principal value of largest size. A coupling is the size of eQVzz/h, for the isotope's tabulated quadrupole moment Q (Stone, IAEA, INDC(NDS)-0833, 2021). A site's number counts its element's sites in the structure's order.", "Spin–orbit coupling is left out, which can move the gradients at and beside U. In our tests it moved some heavy elements' by next to nothing, and Bi's in Bi₂Se₃ by over half.", "The gradients are those of the magnetic state, whose order, uneven filling of the orbitals or slight distortion can give a site a gradient or an asymmetry that the structure's symmetry forbids. Where it makes a site's atoms differ, the largest is given. An NQR line leaves out the hyperfine field of that order, which would split it.", "The remaining notes are on the crystal's structure and ground state.", "The ground state's moments on uranium are the spins alone, without the orbital moments that spin–orbit coupling brings. The real moments on uranium, and their order, may be quite different, or they may vanish.", "In our tests on UO₂, CeO₂ and CeF₃, the gap in r²SCAN+U was about 1 to 3 eV too narrow (against the measured gaps in Chen and Kaltsoyannis, J. Phys. Chem. C 126, 11426, 2022; Lukens et al., Chemical Science, 2023; and Itoh et al., Journal of Luminescence, 2009).", "With spin–orbit coupling a gap in r²SCAN+U is usually too narrow, so it needn't be nearer the real one than the gap without.", "r²SCAN+U can choose the wrong magnetic order, or give one to a crystal that really has none."], "caution": "Some of these results are doubtful; see the notes after them.", "structure": {"cell": {"a": 6.128, "b": 10.337, "c": 3.636}, "sites": [["Sr", "4g", 0.0633, 0.3212, 0], ["U", "2b", 0, 0, 0.5], ["O", "4g", 0.2274, 0.0449, 0], ["O", "4h", 0.1428, 0.8067, 0.5]], "relaxed_in": "r²SCAN+U (U = 1 eV on uranium)", "starting_structure": "a calculated one from the Alexandria database"}, "values": {"sites": {"Sr": {"Vzz_1e21_V_per_m2": -4.72, "asymmetry": 0.44, "isotope": "87Sr", "quadrupole_coupling_size_MHz": 34.8, "highest_NQR_line_MHz": 5.71}, "U": {"Vzz_1e21_V_per_m2": null}, "O1": {"Vzz_1e21_V_per_m2": 1.18, "asymmetry": 0.83, "Vzz_axis": "at 72° to its shortest bond (to U)", "isotope": "17O", "quadrupole_coupling_size_MHz": 0.73, "highest_NQR_line_MHz": 0.198}, "O2": {"Vzz_1e21_V_per_m2": -1.38, "asymmetry": 0.24, "Vzz_axis": "towards a neighbouring U", "isotope": "17O", "quadrupole_coupling_size_MHz": 0.851, "highest_NQR_line_MHz": 0.252}}}, "ground_state": {"method": "r²SCAN+U", "program": "dft", "energy_above_hull_meV_per_atom": 0, "magnetic_order": "antiferromagnetic"}, "notes_on_the_results": {"notes": ["In 10²¹ V/m², Vzz comes out as +33.1 (asymmetry 0.17) at U. That isn't given as a value, since the f shell may be partly filled, and this calculation can't be relied on for which of its orbitals are filled.", "By Löwdin's projections, O1's p orbital along the axis of Vzz holds 1.63 electrons, and the two across it 1.64 each on average; O2's p orbital along the axis of Vzz holds 1.63 electrons, and the two across it 1.64 each on average. These counts move charge from anions to cations, so they compare only between sites with like neighbours, and to about 0.03 electron. In our tests an imbalance of under 0.2 electron followed the gradient poorly.", "Where the asymmetry is near 1, Vzz's sign and axis say little.", "The remaining notes are on the crystal's structure and ground state.", "The electrons with a U may settle in several states, and this is the lowest that a search found in this cell."]}, "run_times": {"this_property": ["r²SCAN+U single point with electric field gradients (28 atoms, 80 k-points, spin-polarised): 47 s on 16 vCPUs (AMD EPYC).", "r²SCAN+U single point (28 atoms, 80 k-points, spin-polarised): 46 s on 16 vCPUs (AMD EPYC).", "Together these used 25 vCPU-minutes."]}}